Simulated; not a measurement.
{"formula": "AgInS2", "space_group": "R-3m", "property": "lattice thermal conductivity", "of": {"temperature_K": 600}, "method": {"name": "the phonons' Boltzmann equation with three-phonon, four-phonon and isotope scattering, and wave-like tunnelling between branches, on forces from r²SCAN", "program": "The DFT code, phono3py 4.13 and FourPhonon 1.3, with our own scripts for the force constants", "known_error": "In our tests near 300 K, some in PBEsol, crystals that were too anharmonic for this method or had imaginary modes came out at 0.3 to 4 times the measured value."}, "notes": ["Wavevectors q are in the reciprocal axes of the conventional cell.", "The remaining notes are on the crystal's structure and ground state.", "The measured crystal that matches it was made under high pressure, and may be only metastable at normal pressure.", "A real form can lie above another if it is made at high pressure or temperature. DFT can also misrank two forms, as r²SCAN puts rutile above anatase, and hcp Co above bcc.", "r²SCAN puts Cu's and Ag's filled d levels too high, so such a compound's gap is typically 0.6 to 1.1 eV too narrow, and can close."], "caution": "Some of these results are doubtful; see the notes after them.", "structure": {"cell": {"a": 3.787, "c": 19.266}, "sites": [["Ag", "3a", 0, 0, 0], ["In", "3b", 0, 0, 0.5], ["S", "6c", 0, 0, 0.2442]], "relaxed_in": "r²SCAN", "starting_structure": "a calculated one from the Materials Project"}, "values": {"conductivity_W_per_m_K": null}, "ground_state": {"method": "r²SCAN", "program": "dft", "energy_above_hull_meV_per_atom": 44, "magnetic_order": "none"}, "notes_on_the_results": {"notes": ["The conductivity isn't settled, since in displacements as large as thermal motion's at 600 K the cubic forces are 37.7% of the harmonic ones, and we trust force constants of the lattice at rest only up to 30%. The fitted force constants give no imaginary phonon.", "Its phonons' widths are on average 19.9% of their frequencies, counting none as over 100%, where we trust this perturbation theory only up to 8%. The solution itself came to 0.72 W/(m K), as a mean over directions. That and the figures below may be far off, and count as no values. In our tests, crystals that were too anharmonic mostly came out at 0.4 to 0.9 times their measured conductivities, but CuI at 4 times. The force constants were fitted to the forces in 108 randomly displaced supercells, with Born charges found by perturbation theory with r²SCAN.", "By direction, the solution came to 0.81 W/(m K) in the plane of a and b, and 0.54 along c.", "The heat capacity is 2.05 MJ/(m³ K). In displacements as large as classical thermal motion's, the cubic forces are 38% of the harmonic ones. The strongest bonds set that figure, which says little of a loosely held atom. Over all the modes, most of which carry little heat, the phonons' widths are on average 19.9% of their frequencies. Four-phonon collisions make 29% of the scattering of those that carry the heat.", "Half of the heat is carried by phonons below 97 cm⁻¹, and nine tenths below 203, in a spectrum that reaches 294. Half is carried by free paths of over 0.57 nm, in modes that hold 11% of the heat capacity. Half is carried by phonons that are faster than 2.2 km/s, and half by those that live longer than 0.37 ps. These medians follow whichever modes still carry the heat, so more scattering can raise them.", "By frequency, in steps of 25 cm⁻¹ from zero, the shares of the heat are 15, 18, 9, 8, 7, 8, 11, 12, 6 and 3%, with 2% above 250. By branch, counted from the lowest at each wavevector, the first 6 carry 10, 16, 14, 4, 10 and 8%, and the other 6 together 38%.", "These are the 8 modes with the largest shares of the heat on this mesh of 3,969 wavevectors, each with its number of equivalent wavevectors, its frequency, speed and lifetime, and their joint share: branch 3 at q = (1/21, 0, 0), ×6, 22 cm⁻¹, 4.5 km/s, 6.7 ps, 4.1%; branch 2 at q = (1/21, 0, 0), ×6, 12 cm⁻¹, 2.3 km/s, 16 ps, 2.6%; branch 3 at q = (0, 0, 1/3), ×2, 24 cm⁻¹, 4.1 km/s, 5.7 ps, 1.4%; branch 2 at q = (0, 1/21, 1/3), ×6, 17 cm⁻¹, 2.1 km/s, 7.8 ps, 1.1%; branch 2 at q = (1/21, 0, 1/3), ×6, 17 cm⁻¹, 2.2 km/s, 6.9 ps, 1.0%; branch 3 at q = (0, 1/21, 1/3), ×6, 30 cm⁻¹, 3.8 km/s, 2.2 ps, 1.0%; branch 3 at q = (1/21, 0, 1/3), ×6, 31 cm⁻¹, 4.1 km/s, 1.8 ps, 0.9%; branch 3 at q = (1/21, 1/21, 0), ×6, 37 cm⁻¹, 3.7 km/s, 2.3 ps, 0.8%. The modes nearest Γ also stand for the longer waves that the mesh misses, so their shares, and those of the lowest frequencies, depend on the mesh. The four-phonon rates are sampled at random, so the lifetime and share of a mode that is scattered mostly that way can be far off.", "It would be 28% higher without four-phonon scattering, the same with one isotope of each element, and the same by relaxation times, which treat every collision as resisting the flow. Tunnelling between modes gives 43% of it, or 0.31 W/(m K), which is left out of the shares of the heat above. Tunnelling isn't calculated again for any figure in grains, with one isotope or without four-phonon scattering. Our own correction for the longest sound waves, which phono3py's mesh samples poorly, gives 3% of the conductivity. In grains of 100 nm, whose walls scatter every phonon, it is 0.70 W/(m K), or 97% as much.", "At 600 K its phonons are strongly damped. Heat then also shifts their frequencies, which is left out, and can change the value by a third or more.", "A separate calculation of its harmonic spectrum, by frozen waves, found no imaginary mode at its own wavevectors.", "The remaining notes are on the crystal's structure and ground state.", "The crystal lies 44 meV per atom above another structure of this formula, a measured one (COD 1509402) in space group I-42d."]}, "run_times": {"this_property": ["Drawing of randomly displaced supercells: 1 s on 4 vCPUs (AMD EPYC).", "r²SCAN single point, 110 runs: from 6 s (16 atoms, 4×4×4 k-mesh) to 40 s (32 atoms, 90 k-points) on 16 vCPUs (AMD EPYC), summing to 27 min.", "r²SCAN single point, 2 runs (16 atoms, 49 k-points): 16 to 17 s each on 4 vCPUs (AMD EPYC).", "r²SCAN DFPT permittivity and Born charges with their ground state (4 atoms, 500 k-points, 2,916-point k-mesh for the density and further k-points of its own for the field's response): 25 s on 16 vCPUs (AMD EPYC).", "phono3py and FourPhonon, phonon Boltzmann transport with three-phonon scattering and randomly sampled four-phonon processes, after a fit of force constants to given forces (4 atoms, 3,969 three-phonon q-points): 3.6 min on 16 vCPUs (Intel Xeon).", "Together these used 8.2 vCPU-hours."]}}